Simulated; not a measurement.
{"property": "how strain changes a hop's barrier", "host": "rutile SnO2", "formula": "SnO2", "defect": "Zr on a site of Sn paired with a vacancy of Sn", "symbol": "Zr_Sn–v_Sn", "method": "Plane-wave PAW DFT, in a supercell of 120 sites with one k-point away from Γ, Gaussian smearing of 0.01 eV and no symmetry, at 0 K and without vibrations, dispersion or spin–orbit coupling. The starts are the lowest form and the highest saddle of the lowest path for long-range travel that a search with elastic bands had found in r²SCAN, without strain and with an older build. That path keeps the vacancy within 4.7 Å of the guest. r²SCAN relaxed the atoms to 0.005 eV/Å without strain, and to 0.01 at each strain of the series. The saddle, to twice those forces, came from a minimum-mode search that tested its curvature and order once but not its ends, and was mostly followed by relaxations across that mode and our own Newton steps along it. HSE06 and PBEsol each moved the atoms again, without strain. Each method has its own lattice and elastic constants, and its cutoff's middle is 570 eV in r²SCAN, 510 eV in HSE06 and 510 eV in PBEsol. Each relaxed cell was searched for lower electronic states. A strained one starts from the unstrained structure and magnetic order, so another form may come lower under strain. Dipoles come from the stress less the perfect supercell's, averaged over the defect's own symmetry. Charged formation energies have Kumagai and Oba's correction, with r²SCAN's static permittivity and its slope in the strain. Their dipoles take the band edge's own slope, in place of the program's estimated offset. A barrier is a plain difference of energies.", "known_error": "This kind missed its check against measurements. The main methods missed five measured migration volumes, all small, by 93% of their mean size on average. Only one was in a host with a gap, germanium, where r²SCAN has the right sign but over twice the size. No saddle's anisotropy was checked. A migration volume can depend on the supercell's size, mostly in oxides and Ge. In r²SCAN a larger supercell changed 13 of 77 migration volumes by over 10% and 0.5 Å³, with a median of 19% among those. Ten of them were among the 32 in oxides, and two among the five in Ge.", "definitions": "Strain and stress are positive in tension. The conventional cell's a lies along x and its b in the plane of x and y, and tensors are listed as xx, yy, zz, yz, xz and xy. The elastic dipole is minus the formation energy's slope in the strain, with the atoms' chemical potentials fixed. The relaxation volume is that energy's slope in the pressure, where 1 Å³ is 6.24 meV/GPa. It's the crystal's change of volume at a fixed number of sites. An atom's listed neighbours are only its nearest, and may leave out bonds that are over about a tenth longer. So these volumes and the series leave out the new site that a vacancy's atom may take elsewhere, which its formation volume and enthalpy would include. A charged defect's values depend on where its electrons go, and have the Fermi level tied to the valence band's top unless they name the conduction band. Where a strain splits either edge, dipoles and slopes take its mean. The barrier is the saddle's energy over the lowest form's, which needn't lie beside it, and leaves out the defect's formation. The migration dipole is the saddle's less the mean over the lowest form's orientations, and a positive migration volume means that pressure raises the barrier. Under biaxial strain the crystal is a film on the named plane with a free face, and under uniaxial stress a bar along the named direction with free sides, both by linear elasticity. Slopes are for the printed orientation under each equivalent plane or direction. The series takes at each sign the one that lowers the energy most, as if the defect could turn, and does so for the form and the saddle separately, so it gives the easiest copy of this hop, which needn't be enough for long-range travel. The barrier's slopes hold only while a strain splits the lowest form's orientations by less than kT.", "notes": ["This charge needn't be the stable one at a given Fermi level.", "At a biaxial strain of +2% in r²SCAN, the saddle may have changed its form, as an atom moved 0.32 Å and its energy is 88 meV higher than the stresses account for."], "host_crystal": {"space_group": "P4_2/mnm", "a_b_c_Å": {"r²SCAN": [4.76, 4.76, 3.201], "HSE06": [4.755, 4.755, 3.188], "PBEsol": [4.769, 4.769, 3.212]}, "volume_per_atom_Å3": {"r²SCAN": 12.08, "HSE06": 12.01, "PBEsol": 12.18}, "bulk_modulus_GPa": {"r²SCAN": 203, "HSE06": 206, "PBEsol": 187}, "elastic_constants_in_r²SCAN_GPa": {"C11": 255, "C12": 174, "C13": 152, "C33": 437, "C44": 100, "C66": 205}, "band_gap_eV": {"r²SCAN": 1.78, "HSE06": 2.94, "PBEsol": 0.92}, "gap_under_pressure_meV_per_GPa": {"r²SCAN": 53.5, "HSE06": 55.0, "PBEsol": 53.6}}, "lowest_form": {"charge": -4, "net_spin_μB": 0, "structure_in_r²SCAN": {"point_group_within_0.1_Å": "mm2", "in_words": "One Zr has 2 O at 1.91 Å and 4 O at 2.13 to 2.26 Å, and lies 0.21 Å from a site of Sn, which in the perfect crystal has 6 neighbours at a mean 2.06 Å. A site of Sn, which in the perfect crystal has 6 neighbours at a mean 2.06 Å, is empty, with 6 O at 2.13 to 2.28 Å from its middle.", "nearest_atoms_Å": ["Zr 0.00 0.00 -1.49", "O -1.03 1.03 -0.25", "O 1.03 -1.03 -0.25", "O 1.51 1.50 1.47", "O -1.51 -1.49 -1.72", "O -1.51 -1.50 1.47", "O 1.51 1.49 -1.72", "O 0.98 -0.99 3.22", "O -0.98 0.99 3.22", "O 0.93 -0.93 -3.33", "O -0.93 0.93 -3.33"]}, "Bader_charges_and_volumes_in_r²SCAN": "Zr +2.65 e and 10.2 Å³; the perfect host's O -1.31 e and 13.2 Å³; the perfect host's Sn +2.63 e and 9.9 Å³", "elastic_dipole_eV": {"r²SCAN": [19.9, 19.9, 14.4, 0.0, 0.0, 0.4], "HSE06": [20.7, 20.7, 15.8, 0.0, 0.0, 0.5], "PBEsol": [17.5, 17.5, 12.7, 0.0, 0.0, 0.7]}, "relaxation_volume_Å3": {"r²SCAN": 14.9, "HSE06": 15.5, "PBEsol": 14.3}, "relaxation_volume_with_the_Fermi_level_at_the_conduction_band_Å3": {"r²SCAN": -19.3, "HSE06": -19.8, "PBEsol": -20.0}}, "saddle": {"charge": -4, "net_spin_μB": 0, "structure_in_r²SCAN": {"point_group_within_0.1_Å": "1", "in_words": "One Zr lies between the sites, with 1 O at 1.85 Å, 1 O at 2.02 Å and 3 O at 2.22 to 2.35 Å. One O has 1 Zr at 1.85 Å and 1 Sn at 1.98 Å, and lies 0.62 Å from a site of O, which in the perfect crystal has 3 neighbours at a mean 2.06 Å. A site of Sn, which in the perfect crystal has 6 neighbours at a mean 2.06 Å, is empty, with 6 O at 1.98 to 2.30 Å from its middle. A site of Sn, which in the perfect crystal has 6 neighbours at a mean 2.06 Å, is empty, with 6 O at 2.08 to 2.35 Å from its middle. The host's other largest moves are O by 0.38 Å and O by 0.32 Å.", "nearest_atoms_Å": ["O -0.74 -0.15 0.77", "Zr 0.85 0.34 -0.05", "O 1.89 -0.15 1.87", "Sn -1.43 1.16 2.08", "O 2.25 -0.36 -1.34", "O 0.20 -2.08 -1.19", "O 2.61 -2.75 0.42", "O 0.44 2.30 -0.99", "O -2.78 -0.38 -1.16", "O -2.12 2.13 -2.83", "O -0.10 0.21 -2.76", "O 0.21 -2.38 2.14", "O -2.18 2.16 0.58", "O 2.54 1.90 0.39"]}, "Bader_charges_and_volumes_in_r²SCAN": "Zr +2.60 e and 11.3 Å³; O -1.19 e and 13.3 Å³", "elastic_dipole_eV": {"r²SCAN": [23.5, 11.2, 9.8, 3.7, -10.9, -2.2], "HSE06": [25.1, 14.4, 10.8, 4.1, -11.0, -1.5], "PBEsol": [19.6, 9.7, 6.3, 3.3, -10.4, -2.2]}, "relaxation_volume_Å3": {"r²SCAN": 12.6, "HSE06": 14.2, "PBEsol": 11.4}, "relaxation_volume_with_the_Fermi_level_at_the_conduction_band_Å3": {"r²SCAN": -21.7, "HSE06": -21.1, "PBEsol": -22.9}}, "hop": {"largest_moves_between_its_ends": "Zr by (2.1, -2.1, 1.5) Å", "barrier_eV": {"r²SCAN": 3.43, "HSE06": 3.53, "PBEsol": 3.2}, "migration_dipole_eV": {"r²SCAN": [3.7, -8.6, -4.5, 3.7, -10.9, -2.2], "HSE06": [4.5, -6.3, -4.9, 4.1, -11.0, -1.5], "PBEsol": [2.2, -7.7, -6.2, 3.3, -10.4, -2.2]}, "migration_volume_Å3": {"r²SCAN": -2.2, "HSE06": -1.2, "PBEsol": -2.8}, "slopes_of_the_barrier": {"meV_per_%_of_biaxial_strain": {"(0 0 1)": {"r²SCAN": 18, "HSE06": -16, "PBEsol": 10}}, "meV_per_%_of_strain_under_uniaxial_stress": {"[1 0 0]": {"r²SCAN": -95, "HSE06": -89, "PBEsol": -78}, "[0 1 0]": {"r²SCAN": 102, "HSE06": 82, "PBEsol": 82}}}, "classical_rates_with_an_assumed_prefactor_of_1e13_per_s": {"at_400_°C": {"log10_of_hops_per_s": {"r²SCAN": -12.7, "HSE06": -13.4, "PBEsol": -11.0}, "factor_at_1_GPa_of_pressure": {"r²SCAN": 1.3, "HSE06": 1.1, "PBEsol": 1.4}, "range_of_the_methods_in_decades": 2.5}}}, "agreement_of_the_methods": "Each of the defect's volumes and slopes has 3 methods. Of the 8 that aren't close to zero, they differ on the sign of 1 (the biaxial slope for the barrier on (0 0 1)), and their range is a median 19% of the largest size.", "series_in_r²SCAN": {"hydrostatic_pressure": {"volume_change_%": [-1.5, 0.0, 1.5], "pressure_GPa": [3.18, 0.0, -2.92], "lowest_form": {"mean_distance_from_Zr_to_its_4_nearest_O_Å": [2.011, 2.021, 2.032], "mean_distance_from_an_empty_site_of_Sn_to_its_neighbours_Å": [2.176, 2.208, 2.239]}, "saddle": {"mean_distance_from_Zr_to_its_2_nearest_O_Å": [1.943, 1.938, 1.938], "mean_distance_from_an_empty_site_of_Sn_to_its_neighbours_less_any_that_has_left_its_site_Å": [2.138, 2.162, 2.183]}, "barrier_eV": [3.364, 3.429, 3.458]}, "biaxial_strain_on_(0 0 1)": {"strain_%": [-2.0, -1.0, 0.0, 1.0, 2.0], "stress_GPa": [-6.9, -3.34, 0.0, 3.11, 6.0], "volume_change_per_unit_strain": 1.31, "lowest_form": {"mean_distance_from_Zr_to_its_4_nearest_O_Å": [1.999, 2.01, 2.021, 2.034, 2.047], "mean_distance_from_an_empty_site_of_Sn_to_its_neighbours_Å": [2.159, 2.184, 2.208, 2.231, 2.252]}, "saddle": {"mean_distance_from_Zr_to_its_2_nearest_O_Å": [1.955, 1.948, 1.938, 1.933, 1.931], "mean_distance_from_an_empty_site_of_Sn_to_its_neighbours_less_any_that_has_left_its_site_Å": [2.13, 2.144, 2.162, 2.18, 2.194]}, "barrier_eV": [3.228, 3.367, 3.429, 3.407, 3.453]}, "uniaxial_stress_along_[1 0 0]_unless_another_is_named": {"strain_%": [-1.0, 0.0, 1.0], "stress_GPa": [-1.27, 0.0, 1.29], "volume_change_per_unit_strain": 0.26, "lowest_form": {"mean_distance_from_Zr_to_its_4_nearest_O_Å": [2.019, 2.021, 2.024], "mean_distance_from_an_empty_site_of_Sn_to_its_neighbours_Å": [2.203, 2.208, 2.213]}, "saddle": {"direction": ["[0 1 0]", null, "[1 0 0]"], "mean_distance_from_Zr_to_its_2_nearest_O_Å": [1.946, 1.938, 1.943], "mean_distance_from_an_empty_site_of_Sn_to_its_neighbours_less_any_that_has_left_its_site_Å": [2.156, 2.162, 2.163]}, "barrier_eV": [3.327, 3.429, 3.344]}}, "run_times": ["r²SCAN relaxation and search for lower states of the perfect supercell, in the DFT code (120 atoms): 69 s on 8 vCPUs (AMD EPYC).", "r²SCAN relaxation and search for lower states, in the DFT code (119 atoms): 393 s on 8 vCPUs (Intel Xeon).", "r²SCAN relaxations and searches for lower states under strain of the perfect supercell, in the DFT code, 4 runs (120 atoms): 148 to 257 s each on 8 vCPUs (AMD EPYC, Intel Xeon).", "r²SCAN relaxations and searches for lower states under strain, in the DFT code (119 atoms): 2,074 s on 8 vCPUs (AMD EPYC).", "r²SCAN saddle search and search for lower states, in the DFT code (119 atoms): 1,893 s on 8 vCPUs (Intel Xeon).", "r²SCAN saddle searches and searches for lower states under strain, in the DFT code (119 atoms): 8,652 s on 8 vCPUs (Intel Xeon).", "HSE06 relaxation and search for lower states of the perfect supercell, in the DFT code (120 atoms): 27 s on one H200.", "HSE06 relaxation and search for lower states, in the DFT code (119 atoms): 25 s on one H100.", "HSE06 saddle search and search for lower states, in the DFT code (119 atoms): 53 s on one H100.", "PBEsol relaxation and search for lower states of the perfect supercell, in the DFT code (120 atoms): 44 s on 8 vCPUs (AMD EPYC).", "PBEsol relaxation and search for lower states, in the DFT code (119 atoms): 81 s on 8 vCPUs (AMD EPYC 9755).", "PBEsol saddle search and search for lower states, in the DFT code (119 atoms): 425 s on 8 vCPUs (AMD EPYC 9755)."]}